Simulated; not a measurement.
{"what": "Modifying a surface, as before an etch: O replaced by 2 Cl, on bare monoclinic WO₃(001)", "coverage": "3 exchanges in the cell, which is 2.8 per nm², or 3/2 for each (1×1) cell of the unreconstructed face", "series": "The coverage changes, through 1, 2, 3, 4 and 6 in the cell.", "method": "Plane-wave PAW DFT in our DFT code, with a smooth cutoff centred on 570 eV, a Γ-centred 2×2 mesh, a dipole correction, and Gaussian smearing of 0.02 eV, extrapolated to zero. Slabs and gases were relaxed in r²SCAN+rVV10. RPBE, rev-vdW-DF2 and HSE06 are single points on the r²SCAN+rVV10 structures and lattice, and of those only rev-vdW-DF2 has dispersion. The cell keeps the untreated lattice, so a modified layer can be strained. Energies have no zero-point, thermal or spin–orbit terms, and none is a barrier. Each slab's energy had a search for lower electronic states, spin-polarised ones included (a lighter one in HSE06). Each gas is the lowest of a few shapes, in each functional's own lowest spin, which needn't be the measured ground state.", "starting_surface": "W₃₂O₉₆, over 108.5 Å². The slab was cut from the bulk crystal, with 4 layers of octahedra, of which the lowest 2 are held. Half of the outer W keep their upright O. Its back is bare and relaxed. The crystal's relaxed lattice is up to 2.5% from the measured one (Acta Cryst. B 25, 1420), and the slab's W planes lie 3 to 4% further apart than in that relaxed crystal.", "search": "Basin hopping with short anneals, on the learned potentials PET-MAD-XS and PET-MAD-S (1.6), which have no spin, tried 6,103 structures, with the added atoms on the surface, in its bonds and beneath it. The lowest structures with other added elements were also tried here, first on a learned potential. The surface's own atoms could move, but none was added or lost beyond the exchange, which fixes only the net composition. A structure didn't count if a molecule had come off, if two like added atoms had bonded, if one lay among the held atoms, or if it stood over 6 Å above the starting top. DFT calculated 16 of them and relaxed 10, with PET-MAD-S choosing the optimiser's steps. The lowest in this cell needn't be the real surface's form, nor one that it can reach.", "known_errors": "This surface's values haven't been checked against measurements. On elemental metals, r²SCAN+rVV10 overbound 14 measured adatoms by a mean 12% of their bonds (0.41 eV), and RPBE erred by 5%. Against nine measured enthalpies of reactions among main-group gases, the bare electronic energies were off by a mean 2% (0.16 eV) in r²SCAN+rVV10, 8% in RPBE, 5% in rev-vdW-DF2 and 2% in HSE06. Against four of tungsten's fluorides, which also lack spin–orbit coupling, r²SCAN+rVV10 overbound by a mean 7% (0.9 eV). Removal energies haven't been checked against measurements, and aren't etch rates. They can jump by several eV between coverages, with how well the hole heals. Of about 1,600 whose remaining atoms another calculation also reached, a fifth were over 10% lower with the rest in its lowest known form. RPBE's removal energies can be far below the others'. In one test each on Si, TiN and HfO₂, relaxing the slabs in RPBE at its own volume raised them by 1, 5 and 19% (up to 0.65 eV), which closed under a fifth of that difference. A second search, twice as hard and from another seed, ended over 0.05 eV a cell above or below the first in 3 of 78 plain overlayers, and in 33 of 76 rebuilt layers. Those 33 differed by a median 3% of the mean reaction energy (0.04 eV), and four by over 10%. On the same structures and one k-point, VASP differed from our DFT code by a mean 0.7% in both 173 reaction energies (0.01 eV) and 100 removal energies (0.03 eV).", "lowest_structure_in_r²SCAN+rVV10": "The added atoms lie on the surface, and break none of its back bonds.", "reaction_energies_eV (negative is downhill)": [{"reaction": "O(surface) + 2 HCl(g) → 2 Cl(surface) + H₂O(g)", "mean_from_the_starting_surface": {"r²SCAN+rVV10": -0.64, "RPBE": 0.4, "rev-vdW-DF2": -0.5, "HSE06": -0.11}, "methods_on_its_sign": "they disagree, though the two with dispersion agree", "mean_from_2_to_3_in_the_cell": {"r²SCAN+rVV10": -0.65, "RPBE": 0.44, "rev-vdW-DF2": -0.52, "HSE06": -0.1}}, {"reaction": "O(surface) + Cl₂(g) → 2 Cl(surface) + 1/2 O₂(g)", "mean_from_the_starting_surface": {"r²SCAN+rVV10": -0.08, "RPBE": 0.95, "rev-vdW-DF2": 0.2, "HSE06": 0.54}, "methods_on_its_sign": "they disagree"}], "taking_off_an_atom": {"about": "The energy to take one atom of the surface into the gas, alone or with ligands from within 5 Å. PET-MAD-S ranked up to 12 unlike atoms that have enough within that reach, mostly with only their own and the nearest others, and DFT relaxed what the easiest of those left behind. That had no further search, so each value is an upper bound on its reaction's energy in this cell. A lone atom was taken from a modified site. Bonds and moves are net changes, since a like atom can drop into the hole. Only these products were tried.", "from_this_surface": [{"leaves_as": "WO₂Cl₂(g)", "its_unpaired_electrons_in_r²SCAN+rVV10": 0, "energy_eV": {"r²SCAN+rVV10": 3.55, "RPBE": 0.31, "rev-vdW-DF2": 3.0, "HSE06": 1.92}, "methods_on_the_sign": "they agree", "bonds_cut": {"W–O": 5, "W–Cl": 1}, "its_ligands": "It had 3 of its 4 ligands, and took 1 from other atoms.", "atoms_tried": 8, "largest_move_of_the_rest_Å": 1.86}]}, "the_modified_layer": {"about": "All in r²SCAN+rVV10, as means over each group. For the surface's own atoms, two numbers are the values before and after the modification. Bonds are judged by distance. A back bond joins two of the starting surface's atoms, other than H and terminal groups, and counts as broken once it's 25% longer or another atom has gone into it. ICOHP (more negative for a stronger covalent bond, and not a bond energy) and the bond order ICOBI come from our DFT code's own, still provisional projection, and compare only between bonds of the same elements. Bader's charges are left out where their basins are in doubt. Löwdin's depend on the projection, and show only trends.", "added_atoms": [{"atoms": "6 Cl, bonded to 1 W", "height_over_those_Å": 2.28, "Bader_charge_e": -0.47, "Löwdin_charge_e": -0.23, "Cl–W": {"length_Å": 2.31, "range_Å": [2.23, 2.39], "ICOHP_eV": -5.07, "ICOBI": 0.86}}], "lowest_and_highest_added_atom_over_the_starting_top_Å": [-0.02, 0.26], "mean_distance_to_the_nearest_like_added_atom_Å": {"Cl": 3.38}, "the_surface's_atoms": [{"atoms": "6 W, bonded to 1 Cl of the added atoms", "rise_Å": -0.15, "Bader_charge_e": [3.12, 3.08], "change_of_Löwdin_charge_e": -0.12, "back_bonds_an_atom": {"before": 5.0, "kept": 5.0}, "kept_back_bonds": {"to": "O", "length_Å": [1.929, 1.911], "ICOHP_eV": [-6.62, -6.82], "ICOBI": [0.837, 0.871]}}], "broken_back_bonds_in_the_cell": 0}, "levels_eV": {"about": "The edges are the highest filled and lowest empty levels on the mesh, from the vacuum over the top face. The whole slab's are often states of its untreated back, so the upper half's take only levels with a third or more of their weight above about the starting slab's middle, and can jump by 1 eV or more as a level crosses that share. They are a thin slab's, which may be surface states, and aren't the bulk's ionisation energy or electron affinity.", "edges": {"r²SCAN+rVV10": {"before": {"whole_slab": [-8.25, -6.91], "upper_half": [-8.25, -6.83]}, "after": {"whole_slab": [-8.0, -7.33], "upper_half": [-8.0, -6.6]}}, "HSE06": {"before": {"whole_slab": [-9.0, -6.79], "upper_half": [-9.0, -6.71]}, "after": {"whole_slab": [-8.6, -7.23], "upper_half": [-8.6, -6.48]}}}, "rise_of_the_vacuum_level_over_the_held_atoms'_potential": {"r²SCAN+rVV10": 0.4, "RPBE": 0.42, "rev-vdW-DF2": 0.31, "HSE06": 0.43}}, "other_structures": {"others_that_r²SCAN+rVV10_relaxed_to_within_0.01_to_0.2_eV_a_cell": 5, "some_with_other_sites_or_bonds (which needn't be the next lowest)": [{"r²SCAN+rVV10_energy_above_this_one_eV_a_cell": 0.68, "added_atoms": "5 Cl bonded to 1 W; 1 Cl bonded to 2 W, with at least one of those over 0.6 Å above it. Broken bonds of the surface's own: 1."}]}, "structure": {"about": "Relaxed in r²SCAN+rVV10, in Cartesian Å, and without its 100 deepest atoms.", "cell": [[10.416, 0.0, 0.0], [-0.042, 10.416, 0.0], [0.0, 0.0, 35.0]], "added": ["Cl 1.52 3.47 18.10", "Cl 1.79 8.40 18.04", "Cl 7.02 3.18 18.01", "Cl 9.70 6.07 17.85", "Cl 4.49 0.93 17.84", "Cl 4.34 6.31 17.82"], "others": ["O 6.72 8.57 17.70", "O 8.04 10.39 16.10", "W 7.06 8.76 16.06", "O 0.09 9.83 15.95", "W 1.84 3.56 15.88", "W 1.63 8.90 15.88", "O 2.74 10.29 15.86", "O 7.95 5.10 15.84", "W 6.86 3.70 15.83", "O 5.33 4.58 15.83", "O 2.72 5.09 15.81", "O 8.51 7.70 15.80", "O 3.25 2.47 15.78", "O 0.59 1.94 15.65", "O 0.18 4.54 15.49", "O 5.44 9.79 15.49", "W 9.66 6.12 15.47", "W 4.49 0.88 15.45", "W 4.33 6.35 15.45", "O 5.90 7.25 15.43", "O 3.21 7.76 15.43", "O 0.68 7.24 15.42", "O 8.44 2.48 15.39", "O 5.89 2.03 15.38", "W 9.47 1.01 15.33"]}, "run_times": ["r²SCAN+rVV10 relaxation of the starting surface in our DFT code, with other functionals' single points (128 atoms): 674 s on 16 vCPUs (AMD EPYC).", "r²SCAN+rVV10 relaxations of a gas in our DFT code, with other functionals' single points, 5 runs (2 to 5 atoms): 93 to 800 s each on 8 vCPUs (AMD EPYC, Intel Xeon).", "relaxations with the treatment undone, on the learned potential PET-MAD-S (1.6): 135 s on 16 vCPUs (AMD EPYC 9755).", "HSE06 single points in our DFT code, from r²SCAN+rVV10's states, 2 runs (128 to 131 atoms): 51 to 87 s each on one H100.", "basin hopping on the learned potentials PET-MAD-XS and PET-MAD-S (1.6), 2 runs (131 atoms): 1,826 to 2,285 s each on 16 vCPUs (AMD EPYC, Intel Xeon).", "r²SCAN+rVV10 relaxations of a coverage's candidates in our DFT code, with other functionals' single points (131 atoms): 7,012 s on 16 vCPUs (AMD EPYC 9755).", "relaxations with a learned potential, and not DFT, 2 runs (131 atoms): 1 to 2 s each on one shared H100.", "r²SCAN+rVV10 relaxations of the surfaces that products leave behind, in our DFT code, with other functionals' single points (126 atoms): 1,248 s on 16 vCPUs (AMD EPYC)."]}